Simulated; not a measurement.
{"formula": "Ca3Zr2SnN6", "space_group": "C2/m", "property": "lattice thermal conductivity", "of": {"temperature_K": 600}, "method": {"name": "the phonons' Boltzmann equation with three-phonon, four-phonon and isotope scattering, and wave-like tunnelling between branches, on forces from r²SCAN", "program": "The DFT code, phono3py 4.13 and FourPhonon 1.3, with our own scripts for the force constants", "known_error": "In our test of r²SCAN near 300 K on 7 crystals with such strongly damped phonons, it was typically a factor of 1.4 from the measured value, and mostly too low."}, "notes": ["The crystal is taken as perfectly ordered, and any mixing of its elements on one kind of site, as in a solid solution, would usually lower the conductivity, and greatly if their masses differ widely.", "The conductivity is a mean over directions, for the perfect lattice as it is at 0 K, whether or not that survives to this temperature.", "The force constants were fitted to the forces in 118 randomly displaced supercells, with Born charges found by perturbation theory with r²SCAN.", "The strongest bonds set the cubic forces' share, which says little of a loosely held atom.", "The carriers' medians are weighted by the heat that each mode carries, and that of the free path needn't be the product of the other two. These medians follow whichever modes still carry the heat, so more scattering can raise them.", "Branches are counted from the lowest at each wavevector.", "The phonons' mesh has 810 wavevectors, and a listed mode's share of the heat is that of all its equivalent wavevectors together. The modes nearest Γ also stand for the longer waves that the mesh misses, so their shares, and those of the lowest frequencies, depend on the mesh.", "Tunnelling between branches is in the conductivity, and is left out of the shares of the heat and of the medians.", "Wavevectors q are in the reciprocal axes of the conventional cell.", "The values leave out spin–orbit coupling.", "The remaining notes are on the crystal's structure and ground state.", "The gap in r²SCAN is typically 20 to 30% too narrow, by our tests."], "caution": "Some of these results are doubtful; see the notes after them.", "values": {"conductivity_W_per_m_K": 4.1, "conductivity_by_axis_W_per_m_K": {"a": 4.5, "b": 4.3, "c": 3.6}, "principal_conductivities_W_per_m_K": [3.4, 4.3, 4.5], "isotopically_pure_conductivity_W_per_m_K": 4.1, "conductivity_in_100_nm_grains_W_per_m_K": 3.2, "conductivity_by_axis_within_one_100_nm_grain_W_per_m_K": {"a": 3.6, "b": 3.5, "c": 2.5}, "frequency_below_which_heat_is_carried_in_100_nm_grains_cm-1": {"50%": 109, "90%": 302}, "percent_of_heat_by_the_lowest_three_branches_in_100_nm_grains": 56, "lattice_thermal_diffusivity_mm2_per_s": 1.4, "isochoric_heat_capacity_MJ_per_m3_K": 2.94, "heat_carriers": {"median_free_path_nm": 19, "median_speed_km_per_s": 4.1, "median_lifetime_ps": 4.1, "percent_of_heat_capacity_that_carries_half_the_heat": 0.49}, "frequency_below_which_heat_is_carried_cm-1": {"50%": 79, "90%": 265}, "percent_of_heat_by_frequency_cm-1": {"0 to 50": 20, "50 to 100": 39, "100 to 150": 11, "150 to 200": 8, "200 to 250": 10, "250 to 300": 4, "300 to 350": 3, "over 350": 4}, "percent_of_heat_by_branch": {"1": 11, "2": 31, "3": 25, "4": 1, "5": 2, "6": 1, "7 to 36": 29}, "modes_that_carry_the_most_heat": [{"branch": 3, "at": "q = (0, 0, 1/9)", "equivalent_wavevectors": 2, "frequency_cm-1": 52, "speed_km_per_s": 7.7, "lifetime_ps": 27, "percent_of_heat": 5.4}, {"branch": 2, "at": "q = (1/9, 0, −1/9)", "equivalent_wavevectors": 2, "frequency_cm-1": 38, "speed_km_per_s": 4.7, "lifetime_ps": 50, "percent_of_heat": 3.9}, {"branch": 3, "at": "q = (1/9, 0, 0)", "equivalent_wavevectors": 2, "frequency_cm-1": 54, "speed_km_per_s": 7.7, "lifetime_ps": 18, "percent_of_heat": 3.8}, {"branch": 2, "at": "q = (0, 1/5, 1/9)", "equivalent_wavevectors": 4, "frequency_cm-1": 46, "speed_km_per_s": 4.7, "lifetime_ps": 23, "percent_of_heat": 3.0}, {"branch": 3, "at": "q = (0, 1/5, 0)", "equivalent_wavevectors": 2, "frequency_cm-1": 53, "speed_km_per_s": 7.8, "lifetime_ps": 13, "percent_of_heat": 2.8}, {"branch": 2, "at": "q = (0, 1/5, 0)", "equivalent_wavevectors": 2, "frequency_cm-1": 32, "speed_km_per_s": 4.5, "lifetime_ps": 34, "percent_of_heat": 2.6}, {"branch": 2, "at": "q = (1/9, 1/5, 0)", "equivalent_wavevectors": 4, "frequency_cm-1": 44, "speed_km_per_s": 4.3, "lifetime_ps": 20, "percent_of_heat": 2.3}, {"branch": 1, "at": "q = (1/9, 0, −1/9)", "equivalent_wavevectors": 2, "frequency_cm-1": 36, "speed_km_per_s": 4.3, "lifetime_ps": 30, "percent_of_heat": 2.0}], "heat_capacity_weighted_anharmonic_linewidth_percent_of_frequency": 6.1, "cubic_forces_at_classical_thermal_displacements_percent_of_harmonic": 18, "four_phonon_percent_of_heat_carrying_phonons_scattering": 13, "tunnelling_percent_of_conductivity": 18}, "structure": {"cell": {"a": 5.729, "b": 9.921, "c": 5.914, "beta": 108.83}, "sites": [["Ca", "2a", 0, 0, 0], ["Ca", "4g", 0, 0.3338, 0], ["Zr", "4h", 0, 0.1669, 0.5], ["Sn", "2d", 0, 0.5, 0.5], ["N", "4i", 0.235, 0, 0.7184], ["N", "8j", 0.2413, 0.3311, 0.7174]], "relaxed_in": "r²SCAN", "starting_structure": "a calculated one from the Alexandria database"}, "ground_state": {"method": "r²SCAN", "program": "dft", "energy_above_hull_meV_per_atom": 48, "magnetic_order": "none"}, "notes_on_the_results": {"notes": ["The direction of the lowest principal value lies 6° from the normal to a and b.", "The conductivity would be 13% higher without four-phonon scattering, and unchanged in the relaxation-time approximation.", "Our own correction for the longest sound waves, which phono3py's mesh samples poorly, gives 13% of the conductivity.", "The grains' walls are taken to scatter every phonon. The conductivity in grains includes 0.74 W/(m K) of tunnelling, which was calculated again with the walls' scattering added to the modes' widths. The values by axis within one grain include tunnelling.", "Tunnelling isn't calculated again for the mean values without four-phonon scattering and with one isotope of each element, but is held at 0.74 W/(m K).", "By the fitted force constants, the lowest optical mode at Γ is 124 cm⁻¹, with 62% of its kinetic energy on Sn and 30% on Zr; and the lowest mode of the waves that double the cell, at q = (0, 0, 1/2), is 81 cm⁻¹, moving the atoms mostly along b, with 59% of its kinetic energy on Zr and 37% on Sn. A mode can be low because its atoms are heavy, so these shares needn't show which atom is held most loosely.", "At 600 K its phonons are strongly damped. Heat then also shifts their frequencies, which is left out, and can change the value by a third or more.", "A separate calculation of its harmonic spectrum, by frozen waves, found no imaginary mode at its own wavevectors."]}, "run_times": {"this_property": ["Drawing of randomly displaced supercells: 2 s on 4 vCPUs (AMD EPYC).", "r²SCAN single point, 104 runs: from 7 s (36 atoms, 18 k-points) to 25 s (60 atoms, 12 k-points) on 16 vCPUs, summing to 21 min.", "r²SCAN single point, 18 runs: from 20 s (36 atoms, 9 k-points) to 28 s (48 atoms, 2×2×2 k-mesh) on 4 vCPUs (Intel Xeon), summing to 7.4 min.", "r²SCAN DFPT permittivity and Born charges with their ground state (12 atoms, 100 k-points, further k-points of its own for the field's response): 32 s on 16 vCPUs (Intel Xeon).", "phono3py and FourPhonon, phonon Boltzmann transport with three-phonon scattering and randomly sampled four-phonon processes, after a fit of force constants to given forces (12 atoms, 810 three-phonon q-points): 6.1 min on 16 vCPUs (AMD EPYC).", "Together these used 7.9 vCPU-hours."]}}